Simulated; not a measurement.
{"material": "amorphous Al₀.₉Ga₀.₁O₁.₅ on 4H-SiC", "family": "amorphous insulators on GaN and silicon carbide", "design": {"channel": "4H-SiC", "host": "Al", "guest": "Ga", "share": 0.1, "nitrogen": 0}, "what": "one periodic stack of amorphous Al₀.₉Ga₀.₁O₁.₅ and 4H-SiC(0001), with two interfaces", "formula": "Al41Ga5C120H24O81Si120", "method": "Quenched from the melt with the learned potential PET-MAD, and partly relaxed in r²SCAN with the channel's inner planes held. The barriers use this stack's line-up, HSE06 edges for the channel, and dielectric-dependent PBE0 edges for the vibrating glass. The channel is two mirrored halves, whose backs are capped with hydrogen and face each other across a gap.", "check_against_measurements": {"summary": "Barriers for holes were compared with 18 photoemission values from three groups, mostly of simple oxides on GaN. A change of insulator within one group's values was 0.63 eV off, against 1.03 eV for predicting no change, but among the metal oxides alone it was hardly better than predicting no change. Barriers for electrons failed the same check (1.6 eV off, no better than no change), and oxynitrides, the interface's own dipole and the other properties are unchecked.", "properties": {"barrier for holes": {"bar": "missed, with an error in a change of 0.63 eV, where 0.5 was allowed and predicting no change gives 1.03", "least_change_taken_as_resolved": "0.65 eV"}}, "failed": {"barrier for electrons": "an error in a change of 1.63 eV, against a bar of 0.50 and 1.60 for predicting no change"}}, "caveats": ["The hybrid's gaps of these glasses can miss those of real films by about 2 eV either way. Silica's is 9.9 eV against a measured 8.9 (Afanas'ev and Stesmans, 2000), and MgO's barriers on GaN are 2.3 eV for holes and 0.1 for electrons, against a measured 1.2 and 2.8 (Supardan and colleagues, 2019)."], "caution": "Some of these results are doubtful; see the notes after them.", "against_photoemission": "This very pair wasn't compared. In the check's Al₂O₃ on 4H-SiC, the insulator's conduction edge over the channel's valence edge is 0.82 eV below one group's measured value, and the barrier for holes is 0.71 eV above one group's measured value. This design may miss by another amount.", "quench_ps": 13.8, "barriers_ev": {"electrons": 0.729, "holes": 2.932}, "r2scan_gap_at_one_k_point_ev": 3.001, "largest_force_left_ev_angstrom": 0.115, "structure_from_learned_potential": {"lattice_angstrom": [[9.228, 5.328, 0.0], [-9.228, 5.328, 0.0], [0.0, 0.0, 44.656]], "sites_fractional": [["Si", 0.0044, 0.5029, 0.6157], ["Si", 0.1649, 0.8341, 0.6125], ["Si", 0.9943, 0.9985, 0.615], ["Si", 0.1667, 0.3325, 0.6149], ["Si", 0.3314, 0.6708, 0.6118], ["Si", 0.3286, 0.17, 0.613], ["Si", 0.4996, 0.5054, 0.6132], ["Si", 0.6641, 0.8364, 0.6127], ["Si", 0.5015, 0.0098, 0.6123], ["Si", 0.6655, 0.3422, 0.6134], ["Si", 0.83, 0.6705, 0.6148], ["Si", 0.8302, 0.1711, 0.615], ["C", 0.1649, 0.668, 0.599], ["C", 0.3325, 0.0037, 0.5989], ["C", 0.1617, 0.1655, 0.5998], ["C", 0.3323, 0.5026, 0.5997], ["C", 0.499, 0.8394, 0.5997], ["C", 0.4976, 0.3376, 0.5998], ["C", 0.6657, 0.6698, 0.5989], ["C", 0.8307, 0.0039, 0.6002], ["C", 0.6669, 0.1747, 0.5993], ["C", 0.8359, 0.5054, 0.6014], ["C", 0.997, 0.8336, 0.6001], ["C", 0.0001, 0.3349, 0.601], ["Si", 0.1658, 0.6663, 0.557], ["Si", 0.3332, 0.0006, 0.5569], ["Si", 0.1652, 0.1661, 0.5575], ["Si", 0.3329, 0.5, 0.5573], ["Si", 0.5, 0.8346, 0.5571], ["Si", 0.4996, 0.334, 0.5572], ["Si", 0.6668, 0.6672, 0.5571], ["Si", 0.8333, 0.001, 0.5577], ["Si", 0.667, 0.1682, 0.5571], ["Si", 0.8343, 0.5012, 0.558], ["Si", 0.999, 0.8331, 0.5576], ["Si", 0.9999, 0.3334, 0.5581], ["C", 0.1667, 0.5, 0.5433], ["C", 0.3333, 0.8333, 0.5433], ["C", 0.1667, 1.0, 0.5433], ["C", 0.3333, 0.3333, 0.5433], ["C", 0.5, 0.6667, 0.5433], ["C", 0.5, 0.1667, 0.5433], ["C", 0.6667, 0.5, 0.5433], ["C", 0.8333, 0.8333, 0.5433], ["C", 0.6667, 1.0, 0.5433], ["C", 0.8333, 0.3333, 0.5433], ["C", 0.0, 0.6667, 0.5433], ["C", 0.0, 0.1667, 0.5433], ["Si", 0.1667, 0.5, 0.5009], ["Si", 0.3333, 0.8333, 0.5009], ["Si", 0.1667, 1.0, 0.5009], ["Si", 0.3333, 0.3333, 0.5009], ["Si", 0.5, 0.6667, 0.5009], ["Si", 0.5, 0.1667, 0.5009], ["Si", 0.6667, 0.5, 0.5009], ["Si", 0.8333, 0.8333, 0.5009], ["Si", 0.6667, 1.0, 0.5009], ["Si", 0.8333, 0.3333, 0.5009], ["Si", 0.0, 0.6667, 0.5009], ["Si", 0.0, 0.1667, 0.5009], ["C", 0.1667, 0.6667, 0.4868], ["C", 0.3333, 0.0, 0.4868], ["C", 0.1667, 0.1667, 0.4868], ["C", 0.3333, 0.5, 0.4868], ["C", 0.5, 0.8333, 0.4868], ["C", 0.5, 0.3333, 0.4868], ["C", 0.6667, 0.6667, 0.4868], ["C", 0.8333, 0.0, 0.4868], ["C", 0.6667, 0.1667, 0.4868], ["C", 0.8333, 0.5, 0.4868], ["C", 0.0, 0.8333, 0.4868], ["C", 0.0, 0.3333, 0.4868], ["Si", 0.1667, 0.6667, 0.4445], ["Si", 0.3333, 0.0, 0.4445], ["Si", 0.1667, 0.1667, 0.4445], ["Si", 0.3333, 0.5, 0.4445], ["Si", 0.5, 0.8333, 0.4445], ["Si", 0.5, 0.3333, 0.4445], ["Si", 0.6667, 0.6667, 0.4445], ["Si", 0.8333, 0.0, 0.4445], ["Si", 0.6667, 0.1667, 0.4445], ["Si", 0.8333, 0.5, 0.4445], ["Si", 0.0, 0.8333, 0.4445], ["Si", 0.0, 0.3333, 0.4445], ["C", 1.0, 0.5, 0.4305], ["C", 0.1667, 0.8333, 0.4305], ["C", 0.0, 0.0, 0.4305], ["C", 0.1667, 0.3333, 0.4305], ["C", 0.3333, 0.6667, 0.4305], ["C", 0.3333, 0.1667, 0.4305], ["C", 0.5, 0.5, 0.4305], ["C", 0.6667, 0.8333, 0.4305], ["C", 0.5, 1.0, 0.4305], ["C", 0.6667, 0.3333, 0.4305], ["C", 0.8333, 0.6667, 0.4305], ["C", 0.8333, 0.1667, 0.4305], ["Si", 1.0, 0.5, 0.3881], ["Si", 0.1667, 0.8333, 0.3881], ["Si", 0.0, 0.0, 0.3881], ["Si", 0.1667, 0.3333, 0.3881], ["Si", 0.3333, 0.6667, 0.3881], ["Si", 0.3333, 0.1667, 0.3881], ["Si", 0.5, 0.5, 0.3881], ["Si", 0.6667, 0.8333, 0.3881], ["Si", 0.5, 1.0, 0.3881], ["Si", 0.6667, 0.3333, 0.3881], ["Si", 0.8333, 0.6667, 0.3881], ["Si", 0.8333, 0.1667, 0.3881], ["C", 0.1667, 0.6667, 0.374], ["C", 0.3333, 0.0, 0.374], ["C", 0.1667, 0.1667, 0.374], ["C", 0.3333, 0.5, 0.374], ["C", 0.5, 0.8333, 0.374], ["C", 0.5, 0.3333, 0.374], ["C", 0.6667, 0.6667, 0.374], ["C", 0.8333, 0.0, 0.374], ["C", 0.6667, 0.1667, 0.374], ["C", 0.8333, 0.5, 0.374], ["C", 0.0, 0.8333, 0.374], ["C", 0.0, 0.3333, 0.374], ["H", 0.1667, 0.6667, 0.3501], ["H", 0.3333, 0.0, 0.3501], ["H", 0.1667, 0.1667, 0.3501], ["H", 0.3333, 0.5, 0.3501], ["H", 0.5, 0.8333, 0.3501], ["H", 0.5, 0.3333, 0.3501], ["H", 0.6667, 0.6667, 0.3501], ["H", 0.8333, 0.0, 0.3501], ["H", 0.6667, 0.1667, 0.3501], ["H", 0.8333, 0.5, 0.3501], ["H", 0.0, 0.8333, 0.3501], ["H", 0.0, 0.3333, 0.3501], ["Si", 0.0055, 0.5086, 0.9977], ["Si", 0.1693, 0.8369, 1.0], ["Si", 0.0009, 0.0055, 0.9997], ["Si", 0.1694, 0.3378, 0.001], ["Si", 0.3348, 0.6662, 0.9997], ["Si", 0.3365, 0.1652, 0.9983], ["Si", 0.4982, 0.4994, 0.0007], ["Si", 0.6642, 0.8335, 0.0005], ["Si", 0.5011, 0.9991, 0.0013], ["Si", 0.6682, 0.3335, 0.0006], ["Si", 0.8349, 0.674, 0.9957], ["Si", 0.8337, 0.1704, 0.0028], ["C", 0.1701, 0.6706, 0.0137], ["C", 0.3343, 0.0014, 0.0141], ["C", 0.1711, 0.1696, 0.0134], ["C", 0.3339, 0.5024, 0.0148], ["C", 0.4978, 0.8315, 0.0147], ["C", 0.5005, 0.3325, 0.0136], ["C", 0.668, 0.6671, 0.0132], ["C", 0.8333, 0.0017, 0.0145], ["C", 0.6672, 0.1681, 0.0154], ["C", 0.8355, 0.5052, 0.0115], ["C", 0.0009, 0.8368, 0.0125], ["C", 0.0019, 0.3388, 0.0141], ["Si", 0.1674, 0.6673, 0.0561], ["Si", 0.3331, 0.0003, 0.0564], ["Si", 0.1678, 0.1669, 0.0561], ["Si", 0.3333, 0.5007, 0.0568], ["Si", 0.4991, 0.8324, 0.0566], ["Si", 0.4997, 0.3327, 0.0562], ["Si", 0.6676, 0.6666, 0.0558], ["Si", 0.8333, 1.0, 0.0566], ["Si", 0.6668, 0.1669, 0.0571], ["Si", 0.834, 0.5016, 0.0552], ["Si", 0.9996, 0.8335, 0.0556], ["Si", 0.0005, 0.3349, 0.0564], ["C", 0.1667, 0.5, 0.0704], ["C", 0.3333, 0.8333, 0.0704], ["C", 0.1667, 1.0, 0.0704], ["C", 0.3333, 0.3333, 0.0704], ["C", 0.5, 0.6667, 0.0704], ["C", 0.5, 0.1667, 0.0704], ["C", 0.6667, 0.5, 0.0704], ["C", 0.8333, 0.8333, 0.0704], ["C", 0.6667, 1.0, 0.0704], ["C", 0.8333, 0.3333, 0.0704], ["C", 0.0, 0.6667, 0.0704], ["C", 0.0, 0.1667, 0.0704], ["Si", 0.1667, 0.5, 0.1128], ["Si", 0.3333, 0.8333, 0.1128], ["Si", 0.1667, 1.0, 0.1128], ["Si", 0.3333, 0.3333, 0.1128], ["Si", 0.5, 0.6667, 0.1128], ["Si", 0.5, 0.1667, 0.1128], ["Si", 0.6667, 0.5, 0.1128], ["Si", 0.8333, 0.8333, 0.1128], ["Si", 0.6667, 1.0, 0.1128], ["Si", 0.8333, 0.3333, 0.1128], ["Si", 0.0, 0.6667, 0.1128], ["Si", 0.0, 0.1667, 0.1128], ["C", 0.1667, 0.6667, 0.1269], ["C", 0.3333, 0.0, 0.1269], ["C", 0.1667, 0.1667, 0.1269], ["C", 0.3333, 0.5, 0.1269], ["C", 0.5, 0.8333, 0.1269], ["C", 0.5, 0.3333, 0.1269], ["C", 0.6667, 0.6667, 0.1269], ["C", 0.8333, 0.0, 0.1269], ["C", 0.6667, 0.1667, 0.1269], ["C", 0.8333, 0.5, 0.1269], ["C", 0.0, 0.8333, 0.1269], ["C", 0.0, 0.3333, 0.1269], ["Si", 0.1667, 0.6667, 0.1692], ["Si", 0.3333, 0.0, 0.1692], ["Si", 0.1667, 0.1667, 0.1692], ["Si", 0.3333, 0.5, 0.1692], ["Si", 0.5, 0.8333, 0.1692], ["Si", 0.5, 0.3333, 0.1692], ["Si", 0.6667, 0.6667, 0.1692], ["Si", 0.8333, 0.0, 0.1692], ["Si", 0.6667, 0.1667, 0.1692], ["Si", 0.8333, 0.5, 0.1692], ["Si", 0.0, 0.8333, 0.1692], ["Si", 0.0, 0.3333, 0.1692], ["C", 1.0, 0.5, 0.1831], ["C", 0.1667, 0.8333, 0.1831], ["C", 0.0, 0.0, 0.1831], ["C", 0.1667, 0.3333, 0.1831], ["C", 0.3333, 0.6667, 0.1831], ["C", 0.3333, 0.1667, 0.1831], ["C", 0.5, 0.5, 0.1831], ["C", 0.6667, 0.8333, 0.1831], ["C", 0.5, 1.0, 0.1831], ["C", 0.6667, 0.3333, 0.1831], ["C", 0.8333, 0.6667, 0.1831], ["C", 0.8333, 0.1667, 0.1831], ["Si", 1.0, 0.5, 0.2255], ["Si", 0.1667, 0.8333, 0.2255], ["Si", 0.0, 0.0, 0.2255], ["Si", 0.1667, 0.3333, 0.2255], ["Si", 0.3333, 0.6667, 0.2255], ["Si", 0.3333, 0.1667, 0.2255], ["Si", 0.5, 0.5, 0.2255], ["Si", 0.6667, 0.8333, 0.2255], ["Si", 0.5, 1.0, 0.2255], ["Si", 0.6667, 0.3333, 0.2255], ["Si", 0.8333, 0.6667, 0.2255], ["Si", 0.8333, 0.1667, 0.2255], ["C", 0.1667, 0.6667, 0.2397], ["C", 0.3333, 0.0, 0.2397], ["C", 0.1667, 0.1667, 0.2397], ["C", 0.3333, 0.5, 0.2397], ["C", 0.5, 0.8333, 0.2397], ["C", 0.5, 0.3333, 0.2397], ["C", 0.6667, 0.6667, 0.2397], ["C", 0.8333, 0.0, 0.2397], ["C", 0.6667, 0.1667, 0.2397], ["C", 0.8333, 0.5, 0.2397], ["C", 0.0, 0.8333, 0.2397], ["C", 0.0, 0.3333, 0.2397], ["H", 0.1667, 0.6667, 0.2636], ["H", 0.3333, 0.0, 0.2636], ["H", 0.1667, 0.1667, 0.2636], ["H", 0.3333, 0.5, 0.2636], ["H", 0.5, 0.8333, 0.2636], ["H", 0.5, 0.3333, 0.2636], ["H", 0.6667, 0.6667, 0.2636], ["H", 0.8333, 0.0, 0.2636], ["H", 0.6667, 0.1667, 0.2636], ["H", 0.8333, 0.5, 0.2636], ["H", 0.0, 0.8333, 0.2636], ["H", 0.0, 0.3333, 0.2636], ["Al", 0.8753, 0.3027, 0.845], ["O", 0.2801, 0.4067, 0.9084], ["O", 0.35, 0.007, 0.7003], ["Al", 0.8418, 0.0556, 0.8934], ["O", 0.4889, 0.9554, 0.8017], ["O", 0.9895, 0.5994, 0.7466], ["O", 0.5759, 0.1804, 0.9161], ["O", 0.5027, 0.0388, 0.65], ["O", 0.5217, 0.136, 0.8538], ["Al", 0.5201, 0.3492, 0.7765], ["O", 0.9925, 0.2113, 0.9122], ["O", 0.5325, 0.9125, 0.8708], ["Al", 0.3837, 0.0125, 0.7778], ["Al", 0.1522, 0.3053, 0.8355], ["Al", 0.7066, 0.7776, 0.7817], ["Al", 0.9329, 0.1031, 0.7945], ["O", 0.1633, 0.5709, 0.9072], ["O", 0.8066, 0.6715, 0.6522], ["O", 0.4146, 0.4216, 0.7637], ["Al", 0.6325, 0.8386, 0.9275], ["Al", 0.3502, 0.3013, 0.8902], ["Ga", 0.2762, 0.3332, 0.6854], ["Al", 0.6694, 0.1965, 0.6671], ["O", 0.4217, 0.2025, 0.8087], ["O", 0.6829, 0.0229, 0.9183], ["O", 0.5147, 0.0046, 0.9654], ["Ga", 0.4766, 0.6605, 0.6728], ["O", 0.9318, 0.0018, 0.866], ["O", 0.1824, 0.8438, 0.6488], ["O", 0.8421, 0.6946, 0.9593], ["O", 0.0634, 0.3778, 0.8587], ["O", 0.2752, 0.7952, 0.8441], ["O", 0.0287, 0.5125, 0.6519], ["Al", 0.5114, 0.2761, 0.9384], ["O", 0.1496, 0.9529, 0.848], ["O", 0.8048, 0.1742, 0.651], ["O", 0.5085, 0.5149, 0.6504], ["Ga", 0.2231, 0.0813, 0.8164], ["O", 0.8921, 0.7224, 0.8333], ["Al", 0.7938, 0.387, 0.7257], ["O", 0.5352, 0.6871, 0.8], ["O", 0.2017, 0.2203, 0.8638], ["O", 0.9685, 0.9732, 0.6508], ["O", 0.3268, 0.6496, 0.961], ["O", 0.0536, 0.8978, 0.9115], ["O", 0.1126, 0.1652, 0.808], ["O", 0.3908, 0.8909, 0.7509], ["Al", 0.8565, 0.5867, 0.8612], ["O", 0.4428, 0.1738, 0.7553], ["Al", 0.2082, 0.7216, 0.881], ["Al", 0.0313, 0.2736, 0.7369], ["Al", 0.8141, 0.8373, 0.6698], ["O", 0.5227, 0.6583, 0.9146], ["O", 0.4879, 0.8138, 0.7004], ["O", 0.1222, 0.2047, 0.7118], ["O", 0.265, 0.8323, 0.9135], ["O", 0.6317, 0.6799, 0.8556], ["Al", 0.6042, 0.0899, 0.8852], ["O", 0.1232, 0.4031, 0.7659], ["O", 0.8366, 0.1784, 0.9649], ["O", 0.0307, 0.5367, 0.9618], ["Al", 0.5655, 0.3116, 0.838], ["Al", 0.1847, 0.6777, 0.9419], ["O", 0.7866, 0.6236, 0.8951], ["O", 0.177, 0.3296, 0.6509], ["Al", 0.6453, 0.8266, 0.7168], ["O", 0.7146, 0.409, 0.761], ["O", 0.6501, 0.8303, 0.9651], ["Al", 0.5967, 0.5686, 0.8904], ["Al", 0.3218, 0.005, 0.662], ["Al", 0.4676, 0.8083, 0.7777], ["Al", 0.6547, 0.5132, 0.6775], ["O", 0.3478, 0.1525, 0.9605], ["O", 0.008, 0.8617, 0.712], ["O", 0.4908, 0.4105, 0.8608], ["O", 0.4732, 0.4816, 0.965], ["O", 0.6474, 0.2312, 0.7049], ["O", 0.6067, 0.4621, 0.8102], ["Al", 0.9886, 0.013, 0.7204], ["Al", 0.6638, 0.1383, 0.946], ["O", 0.7886, 0.168, 0.8722], ["O", 0.6557, 0.8234, 0.6496], ["O", 0.2969, 0.6475, 0.7765], ["O", 0.4612, 0.3515, 0.6965], ["O", 0.3207, 0.1585, 0.6497], ["Ga", 0.8135, 0.8369, 0.8437], ["Al", 0.5118, 0.5483, 0.8277], ["O", 0.6411, 0.675, 0.6959], ["O", 0.3333, 0.6751, 0.6489], ["O", 0.3127, 0.4521, 0.8201], ["O", 0.6257, 0.8406, 0.755], ["Al", 0.106, 0.5673, 0.7714], ["O", 0.8176, 0.9462, 0.7023], ["Al", 0.1125, 0.0292, 0.8794], ["O", 0.2825, 0.1196, 0.9039], ["Al", 0.3115, 0.4842, 0.7801], ["O", 0.1802, 0.8377, 0.9628], ["O", 0.296, 0.5173, 0.6939], ["O", 0.1723, 0.7009, 0.7015], ["Al", 0.0991, 0.7744, 0.8285], ["O", 0.8085, 0.7097, 0.7685], ["O", 0.9104, 0.2367, 0.8122], ["Al", 0.4523, 0.9454, 0.8407], ["Al", 0.0021, 0.1853, 0.9504], ["Ga", 0.4622, 0.1975, 0.7151], ["O", 0.6567, 0.3064, 0.9638], ["O", 0.0013, 0.0303, 0.9634], ["Al", 0.115, 0.3911, 0.897], ["O", 0.9228, 0.3343, 0.7227], ["O", 0.5122, 0.4009, 0.9138], ["O", 0.0144, 0.6093, 0.8008], ["O", 0.7994, 0.8799, 0.9125], ["Al", 0.3489, 0.8464, 0.7136], ["Al", 0.3813, 0.5282, 0.9388], ["Al", 0.2288, 0.9693, 0.9303], ["O", 0.1597, 0.3373, 0.9641], ["Al", 0.9944, 0.6911, 0.712], ["O", 0.0383, 0.6527, 0.8647], ["Al", 0.1808, 0.5747, 0.6749], ["Al", 0.8766, 0.773, 0.9232], ["O", 0.9506, 0.0939, 0.7546], ["Al", 0.8578, 0.5836, 0.7763], ["O", 0.2063, 0.9242, 0.7944], ["O", 0.6631, 0.3501, 0.651], ["O", 0.8108, 0.9236, 0.807], ["O", 0.7714, 0.4005, 0.848], ["O", 0.8124, 0.5357, 0.7017]]}, "structure_after_r2scan": {"lattice_angstrom": [[9.228, 5.328, 0.0], [-9.228, 5.328, 0.0], [0.0, 0.0, 44.656]], "sites_fractional": [["Si", 0.0043, 0.5002, 0.6157], ["Si", 0.1646, 0.8319, 0.6127], ["Si", 0.9937, 0.9957, 0.6149], ["Si", 0.166, 0.3301, 0.6149], ["Si", 0.3309, 0.6679, 0.6122], ["Si", 0.3277, 0.167, 0.6133], ["Si", 0.4991, 0.5022, 0.6131], ["Si", 0.6633, 0.8334, 0.6128], ["Si", 0.5009, 0.0072, 0.6122], ["Si", 0.6653, 0.3395, 0.6135], ["Si", 0.8298, 0.6673, 0.6145], ["Si", 0.8302, 0.1683, 0.6148], ["C", 0.1649, 0.6662, 0.5992], ["C", 0.3321, 0.0017, 0.599], ["C", 0.1614, 0.1634, 0.6], ["C", 0.3319, 0.5004, 0.5998], ["C", 0.4984, 0.8369, 0.6], ["C", 0.497, 0.3345, 0.6], ["C", 0.6653, 0.6675, 0.5989], ["C", 0.8302, 0.0014, 0.6001], ["C", 0.6664, 0.1723, 0.5993], ["C", 0.8355, 0.5027, 0.6014], ["C", 0.9971, 0.8313, 0.6], ["C", 0.9996, 0.3325, 0.6009], ["Si", 0.1658, 0.666, 0.5572], ["Si", 0.3331, 0.0004, 0.557], ["Si", 0.1651, 0.1656, 0.5576], ["Si", 0.3329, 0.4996, 0.5574], ["Si", 0.4998, 0.8342, 0.5572], ["Si", 0.4993, 0.3334, 0.5574], ["Si", 0.6667, 0.6668, 0.5571], ["Si", 0.8332, 0.0007, 0.5577], ["Si", 0.6668, 0.1679, 0.5572], ["Si", 0.8344, 0.5008, 0.558], ["Si", 0.9991, 0.8326, 0.5576], ["Si", 1.0, 0.333, 0.5581], ["C", 0.1667, 0.5, 0.5433], ["C", 0.3333, 0.8333, 0.5433], ["C", 0.1667, 1.0, 0.5433], ["C", 0.3333, 0.3333, 0.5433], ["C", 0.5, 0.6667, 0.5433], ["C", 0.5, 0.1667, 0.5433], ["C", 0.6667, 0.5, 0.5433], ["C", 0.8333, 0.8333, 0.5433], ["C", 0.6667, 1.0, 0.5433], ["C", 0.8333, 0.3333, 0.5433], ["C", 0.0, 0.6667, 0.5433], ["C", 0.0, 0.1667, 0.5433], ["Si", 0.1667, 0.5, 0.5009], ["Si", 0.3333, 0.8333, 0.5009], ["Si", 0.1667, 1.0, 0.5009], ["Si", 0.3333, 0.3333, 0.5009], ["Si", 0.5, 0.6667, 0.5009], ["Si", 0.5, 0.1667, 0.5009], ["Si", 0.6667, 0.5, 0.5009], ["Si", 0.8333, 0.8333, 0.5009], ["Si", 0.6667, 1.0, 0.5009], ["Si", 0.8333, 0.3333, 0.5009], ["Si", 0.0, 0.6667, 0.5009], ["Si", 0.0, 0.1667, 0.5009], ["C", 0.1667, 0.6667, 0.4868], ["C", 0.3333, 0.0, 0.4868], ["C", 0.1667, 0.1667, 0.4868], ["C", 0.3333, 0.5, 0.4868], ["C", 0.5, 0.8333, 0.4868], ["C", 0.5, 0.3333, 0.4868], ["C", 0.6667, 0.6667, 0.4868], ["C", 0.8333, 0.0, 0.4868], ["C", 0.6667, 0.1667, 0.4868], ["C", 0.8333, 0.5, 0.4868], ["C", 0.0, 0.8333, 0.4868], ["C", 0.0, 0.3333, 0.4868], ["Si", 0.1667, 0.6667, 0.4445], ["Si", 0.3333, 0.0, 0.4445], ["Si", 0.1667, 0.1667, 0.4445], ["Si", 0.3333, 0.5, 0.4445], ["Si", 0.5, 0.8333, 0.4445], ["Si", 0.5, 0.3333, 0.4445], ["Si", 0.6667, 0.6667, 0.4445], ["Si", 0.8333, 0.0, 0.4445], ["Si", 0.6667, 0.1667, 0.4445], ["Si", 0.8333, 0.5, 0.4445], ["Si", 0.0, 0.8333, 0.4445], ["Si", 0.0, 0.3333, 0.4445], ["C", 1.0, 0.5, 0.4305], ["C", 0.1667, 0.8333, 0.4305], ["C", 0.0, 0.0, 0.4305], ["C", 0.1667, 0.3333, 0.4305], ["C", 0.3333, 0.6667, 0.4305], ["C", 0.3333, 0.1667, 0.4305], ["C", 0.5, 0.5, 0.4305], ["C", 0.6667, 0.8333, 0.4305], ["C", 0.5, 1.0, 0.4305], ["C", 0.6667, 0.3333, 0.4305], ["C", 0.8333, 0.6667, 0.4305], ["C", 0.8333, 0.1667, 0.4305], ["Si", 1.0, 0.5, 0.3881], ["Si", 0.1667, 0.8333, 0.3881], ["Si", 0.0, 0.0, 0.3881], ["Si", 0.1667, 0.3333, 0.3881], ["Si", 0.3333, 0.6667, 0.3881], ["Si", 0.3333, 0.1667, 0.3881], ["Si", 0.5, 0.5, 0.3881], ["Si", 0.6667, 0.8333, 0.3881], ["Si", 0.5, 1.0, 0.3881], ["Si", 0.6667, 0.3333, 0.3881], ["Si", 0.8333, 0.6667, 0.3881], ["Si", 0.8333, 0.1667, 0.3881], ["C", 0.1667, 0.6667, 0.374], ["C", 0.3333, 0.0, 0.374], ["C", 0.1667, 0.1667, 0.374], ["C", 0.3333, 0.5, 0.374], ["C", 0.5, 0.8333, 0.374], ["C", 0.5, 0.3333, 0.374], ["C", 0.6667, 0.6667, 0.374], ["C", 0.8333, 0.0, 0.374], ["C", 0.6667, 0.1667, 0.374], ["C", 0.8333, 0.5, 0.374], ["C", 0.0, 0.8333, 0.374], ["C", 0.0, 0.3333, 0.374], ["H", 0.1667, 0.6667, 0.3501], ["H", 0.3333, 0.0, 0.3501], ["H", 0.1667, 0.1667, 0.3501], ["H", 0.3333, 0.5, 0.3501], ["H", 0.5, 0.8333, 0.3501], ["H", 0.5, 0.3333, 0.3501], ["H", 0.6667, 0.6667, 0.3501], ["H", 0.8333, 0.0, 0.3501], ["H", 0.6667, 0.1667, 0.3501], ["H", 0.8333, 0.5, 0.3501], ["H", 0.0, 0.8333, 0.3501], ["H", 0.0, 0.3333, 0.3501], ["Si", 0.0045, 0.5047, 0.9979], ["Si", 0.1696, 0.8336, 1.0], ["Si", 0.001, 0.002, 0.9998], ["Si", 0.1696, 0.335, 0.0009], ["Si", 0.3349, 0.6632, 0.9998], ["Si", 0.3371, 0.1631, 0.9986], ["Si", 0.4985, 0.4967, 0.0006], ["Si", 0.6638, 0.8301, 0.0005], ["Si", 0.501, 0.9964, 0.0014], ["Si", 0.6684, 0.3305, 0.0006], ["Si", 0.8343, 0.6698, 0.9962], ["Si", 0.8341, 0.1675, 0.0028], ["C", 0.1699, 0.6675, 0.0137], ["C", 0.3343, 0.9987, 0.0142], ["C", 0.1711, 0.1672, 0.0134], ["C", 0.3339, 0.4996, 0.0148], ["C", 0.498, 0.8293, 0.0147], ["C", 0.5015, 0.3308, 0.0137], ["C", 0.6679, 0.6645, 0.0133], ["C", 0.833, 0.9987, 0.0144], ["C", 0.6677, 0.1655, 0.0154], ["C", 0.8352, 0.502, 0.0116], ["C", 0.0012, 0.8339, 0.0124], ["C", 0.0021, 0.3359, 0.014], ["Si", 0.1675, 0.6669, 0.0561], ["Si", 0.3331, 0.9998, 0.0563], ["Si", 0.168, 0.1666, 0.056], ["Si", 0.3333, 0.5003, 0.0567], ["Si", 0.4988, 0.8319, 0.0566], ["Si", 0.4999, 0.3325, 0.0562], ["Si", 0.6674, 0.666, 0.0558], ["Si", 0.8331, 0.9993, 0.0565], ["Si", 0.6668, 0.1665, 0.057], ["Si", 0.8337, 0.5009, 0.0552], ["Si", 0.9998, 0.8332, 0.0555], ["Si", 0.0004, 0.3345, 0.0563], ["C", 0.1667, 0.5, 0.0704], ["C", 0.3333, 0.8333, 0.0704], ["C", 0.1667, 1.0, 0.0704], ["C", 0.3333, 0.3333, 0.0704], ["C", 0.5, 0.6667, 0.0704], ["C", 0.5, 0.1667, 0.0704], ["C", 0.6667, 0.5, 0.0704], ["C", 0.8333, 0.8333, 0.0704], ["C", 0.6667, 1.0, 0.0704], ["C", 0.8333, 0.3333, 0.0704], ["C", 0.0, 0.6667, 0.0704], ["C", 0.0, 0.1667, 0.0704], ["Si", 0.1667, 0.5, 0.1128], ["Si", 0.3333, 0.8333, 0.1128], ["Si", 0.1667, 1.0, 0.1128], ["Si", 0.3333, 0.3333, 0.1128], ["Si", 0.5, 0.6667, 0.1128], ["Si", 0.5, 0.1667, 0.1128], ["Si", 0.6667, 0.5, 0.1128], ["Si", 0.8333, 0.8333, 0.1128], ["Si", 0.6667, 1.0, 0.1128], ["Si", 0.8333, 0.3333, 0.1128], ["Si", 0.0, 0.6667, 0.1128], ["Si", 0.0, 0.1667, 0.1128], ["C", 0.1667, 0.6667, 0.1269], ["C", 0.3333, 0.0, 0.1269], ["C", 0.1667, 0.1667, 0.1269], ["C", 0.3333, 0.5, 0.1269], ["C", 0.5, 0.8333, 0.1269], ["C", 0.5, 0.3333, 0.1269], ["C", 0.6667, 0.6667, 0.1269], ["C", 0.8333, 0.0, 0.1269], ["C", 0.6667, 0.1667, 0.1269], ["C", 0.8333, 0.5, 0.1269], ["C", 0.0, 0.8333, 0.1269], ["C", 0.0, 0.3333, 0.1269], ["Si", 0.1667, 0.6667, 0.1692], ["Si", 0.3333, 0.0, 0.1692], ["Si", 0.1667, 0.1667, 0.1692], ["Si", 0.3333, 0.5, 0.1692], ["Si", 0.5, 0.8333, 0.1692], ["Si", 0.5, 0.3333, 0.1692], ["Si", 0.6667, 0.6667, 0.1692], ["Si", 0.8333, 0.0, 0.1692], ["Si", 0.6667, 0.1667, 0.1692], ["Si", 0.8333, 0.5, 0.1692], ["Si", 0.0, 0.8333, 0.1692], ["Si", 0.0, 0.3333, 0.1692], ["C", 1.0, 0.5, 0.1831], ["C", 0.1667, 0.8333, 0.1831], ["C", 0.0, 0.0, 0.1831], ["C", 0.1667, 0.3333, 0.1831], ["C", 0.3333, 0.6667, 0.1831], ["C", 0.3333, 0.1667, 0.1831], ["C", 0.5, 0.5, 0.1831], ["C", 0.6667, 0.8333, 0.1831], ["C", 0.5, 1.0, 0.1831], ["C", 0.6667, 0.3333, 0.1831], ["C", 0.8333, 0.6667, 0.1831], ["C", 0.8333, 0.1667, 0.1831], ["Si", 1.0, 0.5, 0.2255], ["Si", 0.1667, 0.8333, 0.2255], ["Si", 0.0, 0.0, 0.2255], ["Si", 0.1667, 0.3333, 0.2255], ["Si", 0.3333, 0.6667, 0.2255], ["Si", 0.3333, 0.1667, 0.2255], ["Si", 0.5, 0.5, 0.2255], ["Si", 0.6667, 0.8333, 0.2255], ["Si", 0.5, 1.0, 0.2255], ["Si", 0.6667, 0.3333, 0.2255], ["Si", 0.8333, 0.6667, 0.2255], ["Si", 0.8333, 0.1667, 0.2255], ["C", 0.1667, 0.6667, 0.2397], ["C", 0.3333, 0.0, 0.2397], ["C", 0.1667, 0.1667, 0.2397], ["C", 0.3333, 0.5, 0.2397], ["C", 0.5, 0.8333, 0.2397], ["C", 0.5, 0.3333, 0.2397], ["C", 0.6667, 0.6667, 0.2397], ["C", 0.8333, 0.0, 0.2397], ["C", 0.6667, 0.1667, 0.2397], ["C", 0.8333, 0.5, 0.2397], ["C", 0.0, 0.8333, 0.2397], ["C", 0.0, 0.3333, 0.2397], ["H", 0.1667, 0.6667, 0.2636], ["H", 0.3333, 0.0, 0.2636], ["H", 0.1667, 0.1667, 0.2636], ["H", 0.3333, 0.5, 0.2636], ["H", 0.5, 0.8333, 0.2636], ["H", 0.5, 0.3333, 0.2636], ["H", 0.6667, 0.6667, 0.2636], ["H", 0.8333, 0.0, 0.2636], ["H", 0.6667, 0.1667, 0.2636], ["H", 0.8333, 0.5, 0.2636], ["H", 0.0, 0.8333, 0.2636], ["H", 0.0, 0.3333, 0.2636], ["Al", 0.8717, 0.2803, 0.8447], ["O", 0.2782, 0.3886, 0.9081], ["O", 0.3551, 0.9985, 0.7006], ["Al", 0.8402, 0.0371, 0.8935], ["O", 0.4883, 0.9351, 0.8027], ["O", 0.9919, 0.581, 0.7469], ["O", 0.5792, 0.17, 0.9161], ["O", 0.5026, 0.037, 0.6499], ["O", 0.5191, 0.1147, 0.8543], ["Al", 0.5222, 0.3309, 0.7768], ["O", 0.99, 0.1957, 0.912], ["O", 0.522, 0.8908, 0.873], ["Al", 0.3863, 0.997, 0.7786], ["Al", 0.1527, 0.285, 0.8357], ["Al", 0.7062, 0.7568, 0.782], ["Al", 0.9307, 0.0826, 0.7945], ["O", 0.1624, 0.5514, 0.9077], ["O", 0.8064, 0.6663, 0.652], ["O", 0.4154, 0.4018, 0.7641], ["Al", 0.627, 0.8228, 0.9275], ["Al", 0.3489, 0.2824, 0.8905], ["Ga", 0.2779, 0.3221, 0.6847], ["Al", 0.6707, 0.1923, 0.6667], ["O", 0.4202, 0.1796, 0.8087], ["O", 0.6832, 0.0098, 0.9187], ["O", 0.5146, 0.0002, 0.9655], ["Ga", 0.4759, 0.6507, 0.6729], ["O", 0.9303, 0.9831, 0.8661], ["O", 0.1828, 0.8418, 0.6489], ["O", 0.8396, 0.6848, 0.9597], ["O", 0.0606, 0.3558, 0.8582], ["O", 0.2719, 0.7732, 0.8444], ["O", 0.0292, 0.5066, 0.6519], ["Al", 0.5118, 0.2629, 0.9388], ["O", 0.1465, 0.9318, 0.8481], ["O", 0.8053, 0.1698, 0.6508], ["O", 0.5076, 0.5079, 0.6504], ["Ga", 0.2208, 0.0595, 0.8165], ["O", 0.8904, 0.7016, 0.8342], ["Al", 0.8, 0.3771, 0.7257], ["O", 0.535, 0.6641, 0.8], ["O", 0.2009, 0.2003, 0.864], ["O", 0.9672, 0.9682, 0.6506], ["O", 0.3249, 0.6419, 0.9611], ["O", 0.0482, 0.8804, 0.9114], ["O", 0.1091, 0.1439, 0.8085], ["O", 0.3942, 0.8764, 0.7513], ["Al", 0.8537, 0.5654, 0.8621], ["O", 0.4481, 0.1581, 0.7555], ["Al", 0.2065, 0.7004, 0.8812], ["Al", 0.0338, 0.2589, 0.737], ["Al", 0.8122, 0.8307, 0.6687], ["O", 0.5165, 0.6418, 0.9146], ["O", 0.4921, 0.8039, 0.7009], ["O", 0.1249, 0.1917, 0.7116], ["O", 0.2578, 0.8124, 0.9134], ["O", 0.629, 0.6596, 0.8559], ["Al", 0.6019, 0.0715, 0.886], ["O", 0.1257, 0.3866, 0.7663], ["O", 0.8385, 0.1743, 0.9647], ["O", 0.0274, 0.5283, 0.9619], ["Al", 0.563, 0.2898, 0.8386], ["Al", 0.1812, 0.6634, 0.9422], ["O", 0.7835, 0.6056, 0.8955], ["O", 0.1759, 0.3272, 0.651], ["Al", 0.648, 0.8124, 0.7173], ["O", 0.7181, 0.3928, 0.7612], ["O", 0.6478, 0.8225, 0.965], ["Al", 0.5931, 0.5518, 0.8911], ["Al", 0.322, 0.0007, 0.6625], ["Al", 0.4683, 0.7914, 0.7779], ["Al", 0.6574, 0.5051, 0.6776], ["O", 0.3502, 0.1499, 0.9611], ["O", 0.0236, 0.8547, 0.7152], ["O", 0.4887, 0.3895, 0.861], ["O", 0.4722, 0.4765, 0.965], ["O", 0.6518, 0.2244, 0.7048], ["O", 0.6056, 0.4393, 0.8107], ["Al", 0.9939, 0.9998, 0.721], ["Al", 0.6657, 0.1286, 0.9461], ["O", 0.7841, 0.1444, 0.8716], ["O", 0.6546, 0.818, 0.6496], ["O", 0.2988, 0.6306, 0.777], ["O", 0.4635, 0.3412, 0.6967], ["O", 0.318, 0.1533, 0.6502], ["Ga", 0.8118, 0.8167, 0.8441], ["Al", 0.5115, 0.5262, 0.8279], ["O", 0.6401, 0.6623, 0.6959], ["O", 0.3326, 0.6674, 0.6494], ["O", 0.3127, 0.4321, 0.8204], ["O", 0.6268, 0.8232, 0.7555], ["Al", 0.1084, 0.5497, 0.7721], ["O", 0.8221, 0.9295, 0.7029], ["Al", 0.1106, 0.0102, 0.8793], ["O", 0.2809, 0.1, 0.904], ["Al", 0.3151, 0.4679, 0.7804], ["O", 0.1807, 0.8297, 0.9628], ["O", 0.297, 0.5059, 0.6942], ["O", 0.1759, 0.6904, 0.7016], ["Al", 0.0961, 0.7522, 0.8293], ["O", 0.8097, 0.6905, 0.7689], ["O", 0.9021, 0.2131, 0.8117], ["Al", 0.449, 0.9242, 0.8416], ["Al", 0.0031, 0.1792, 0.9504], ["Ga", 0.4668, 0.1886, 0.7156], ["O", 0.6584, 0.3007, 0.9638], ["O", 0.0017, 0.0252, 0.9635], ["Al", 0.1137, 0.3729, 0.8964], ["O", 0.9256, 0.3195, 0.7225], ["O", 0.5098, 0.3849, 0.914], ["O", 0.0152, 0.5906, 0.8012], ["O", 0.7921, 0.8596, 0.9119], ["Al", 0.3523, 0.8366, 0.7138], ["Al", 0.3727, 0.5128, 0.939], ["Al", 0.2231, 0.9492, 0.9298], ["O", 0.1605, 0.3336, 0.9637], ["Al", 0.9999, 0.6807, 0.7132], ["O", 0.0356, 0.6308, 0.8654], ["Al", 0.1803, 0.5614, 0.6749], ["Al", 0.8717, 0.7556, 0.9233], ["O", 0.9534, 0.0791, 0.7547], ["Al", 0.8603, 0.5658, 0.7767], ["O", 0.2065, 0.9047, 0.7942], ["O", 0.6638, 0.3465, 0.6512], ["O", 0.8102, 0.9027, 0.8071], ["O", 0.7694, 0.3793, 0.8486], ["O", 0.817, 0.5275, 0.7021]]}, "definitions": "The barrier for holes is the channel's valence edge less the insulator's, and that for electrons is the insulator's conduction edge less the channel's. By our own rule, the glass's valence edge passes over one filled level for every 20 anions, which in oxides usually puts it 0.2 to 0.7 eV under the highest, and with nitrogen can put it further. Its conduction edge passes over up to as many empty levels that are spread over fewer than ten atoms.", "notes_on_the_results": {"known_limit": "Against 12 measured cases on GaN and SiC, ten of this method's conduction edges were within about 0.8 eV, as often high as low. MgO's was about 3 eV too low, and that of an oxide of Al and Ti 1.5 eV too high. So a change in the barrier for electrons between insulators was no better than predicting none. "}, "run_times": ["r²SCAN and HSE06 on the channel's crystal (8 atoms): 8 s on 16 vCPUs (Intel Xeon).", "melt, quench and vibrations of the glass with PET-MAD, 6 runs (125 atoms): 2,882 to 3,469 s each on 4 vCPUs (AMD EPYC).", "r²SCAN relaxation of the glass in the DFT code, 6 runs (125 atoms): 82 to 259 s each on 16 vCPUs (AMD EPYC).", "levels of the glass in the DFT code, once with HSE06 and twice with dielectric-dependent PBE0, 6 runs (125 atoms): 186 to 327 s each on 16 vCPUs (AMD EPYC).", "melt and quench of the insulator on the channel with PET-MAD, 10 runs (295 atoms): 742 to 1,776 s each on 16 vCPUs (AMD EPYC, Intel Xeon).", "r²SCAN relaxation of the stack in the DFT code, 10 runs (391 atoms): 136 to 363 s each on 16 vCPUs (AMD EPYC, Intel Xeon)."]}